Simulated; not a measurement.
{"formula": "MgInF5", "space_group": "C2/c", "property": "band gap under pressure", "method": {"name": "r²SCAN, from cells of slightly less and more volume with the shape and atoms relaxed, at 0 K", "program": "dft", "known_error": "In our tests of r²SCAN on nine mostly stiff crystals without moments, the gap's dE/d ln V was on average 1.0 eV from the measured one and its dE/dP 7 meV per GPa, though a soft crystal's error per GPa can be many times that."}, "notes": ["The remaining notes are on the crystal's structure and ground state.", "The gap of a halide in r²SCAN is typically 25 to 35% too narrow, by our tests."], "structure": {"cell": {"a": 8.659, "b": 6.379, "c": 7.274, "beta": 114.39}, "sites": [["Mg", "4a", 0, 0, 0], ["In", "4e", 0, 0.4472, 0.25], ["F", "4e", 0, 0.1085, 0.25], ["F", "8f", 0.0168, 0.3102, 0.9618], ["F", "8f", 0.2452, 0.0404, 0.6316]], "relaxed_in": "r²SCAN", "starting_structure": "a calculated one from the Alexandria database"}, "values": {"gap_slope_with_pressure_meV_per_GPa": 65.9, "gap_slope_with_log_volume_eV": -6.19, "least_direct_gap_slope_with_log_volume_eV": -6.19, "hydrostatic_bulk_modulus_GPa": 93.8}, "ground_state": {"method": "r²SCAN", "program": "dft", "energy_above_hull_meV_per_atom": 21, "band_gap_eV": 5.6, "magnetic_order": "none"}, "notes_on_the_results": {"notes": ["With 2% less and more volume (steps of 0.02 in ln V), and the shape and atoms relaxed, the pressure changes by +1.94 and −1.81 GPa, which is a bulk modulus of 93.8 GPa. Each 1% of volume changes a by 0.34%, b by 0.34% and c by 0.36%, and the angles too.", "The r²SCAN gap changes by +124 meV when squeezed and by −123 meV when stretched, so dE/d ln V is −6.19 eV and dE/dP is 65.9 meV per GPa.", "The gap stays direct, so the least direct gap has nearly the same slope."]}, "run_times": {"this_property": ["r²SCAN relaxation in a fixed cell, 7 runs (14 atoms, 245 k-points): from 9 s (1 step) to 21 s (5 steps) on 16 vCPUs (AMD EPYC), summing to 1.7 min.", "r²SCAN single point with band energies, 3 runs (14 atoms, 60 k-points, bands at 42 k-points): 11 to 16 s each on 4 vCPUs (AMD EPYC), summing to 41 s.", "Together these used 30 vCPU-minutes."]}}